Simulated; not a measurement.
{"formula": "Pd3Pt12Ga", "space_group": "P4/mmm", "property": "relaxed structure and formation energy", "method": {"name": "r²SCAN", "program": "dft", "known_error": "On alloys and other crystals with few anions or none in our tests, it missed measured formation enthalpies by 0.05 eV per atom and volumes by 1.5% on average. Its competing phases and elements may have used any of our builds. Put on one zero, their energies agreed within 0.13 meV per atom in nine of ten, but about one magnetic run in fifty ended in another state."}, "notes": ["A learned potential took the relaxation's first steps, and DFT finished it. No distortion of lower symmetry was looked for, except any that an order of spins or orbitals brings, so the crystal may be unstable against one.", "The values with spin–orbit coupling rest on a further run, with no atom moved and the spins started along c. All the others leave it out.", "The hull is built from a list of measured and predicted phases of these elements, in the same method. Most of those were relaxed by a learned potential and then loosely by DFT, which in a few left the potential's cell as it was.", "In our tests the cohesive energies of 22 transition metals missed by 0.4 eV per atom on average, and a compound carries its elements' errors in proportion.", "The states at the Fermi level are averaged over about 0.1 eV.", "A label such as Pd1 counts that element's sites, in the structure's order.", "The formation energy is relative to fcc Pd (ferromagnetic in r²SCAN, unlike the real metal; the moments lower that metal by about 10 meV per Pd atom), fcc Pt and α-Ga.", "Our list of phases has no other structure of this formula, so none was compared."], "caution": "Some of these results are doubtful; see the notes after them.", "values": {"formation_energy_eV_per_atom": -0.134, "energy_above_hull_meV_per_atom": 8, "cohesive_energy_eV_per_atom": 5.34, "band_gap_eV": 0.0, "states_at_fermi_level_per_eV_per_atom": 1.34, "unenhanced_sommerfeld_coefficient_mJ_per_K2_per_mol_of_atoms": 3.17, "density_g_per_cm3": 18.76, "volume_Å3_per_atom": 15.1, "magnetic_order": "antiferromagnetic", "kind_of_order_is_decided_in_this_method": false, "net_moment_μB_per_formula_unit": 0.0, "formation_energy_with_spin_orbit_eV_per_atom": -0.127, "band_gap_with_spin_orbit_eV": 0.0, "states_at_fermi_level_with_spin_orbit_per_eV_per_atom": 1.38, "dimensions_of_bonding": 3, "is_polar": false, "nearest_neighbours_Å": {"Pt–Ga": 2.74, "Pt–Pt": 2.74, "Pd–Pt": 2.78}, "neighbours": {"Pd1 and Pd2": "12 Pt at 2.78 to 2.80 Å [cuboctahedron]", "Pt1, Pt3 and Pt4": "8 Pt at 2.78 to 2.79 Å and 4 Pd at 2.78 Å [cuboctahedron]", "Pt2": "8 Pt at 2.74 Å and 4 Ga at 2.78 Å [cuboctahedron]", "Pt5": "8 Pt (2 at 2.74, 4 at 2.78 and 2 at 2.79 Å), 2 Ga at 2.74 Å and 2 Pd at 2.80 Å [cuboctahedron]", "Ga": "12 Pt (8 at 2.74 and 4 at 2.78 Å) [cuboctahedron]"}, "shortest_distances_of_other_pairs_Å": {"Pd–Ga": 3.91, "Pd–Pd": 3.93, "Ga–Ga": 3.93}, "lowest_mixture_of_other_formulas": [{"formula": "PdPt3", "space_group": "Cmmm", "share_of_atoms": 0.75, "formation_energy_eV_per_atom": -0.03, "structure_is_from": "Alexandria"}, {"formula": "Pt3Ga", "space_group": "P4/mbm", "share_of_atoms": 0.25, "formation_energy_eV_per_atom": -0.48, "structure_is_from": "the Materials Project"}], "energy_above_that_mixture_meV_per_atom": 8}, "structure": {"cell": {"a": 3.926, "c": 15.678}, "sites": [["Pd", "1a", 0, 0, 0], ["Pd", "2g", 0, 0, 0.2508], ["Pt", "1c", 0.5, 0.5, 0], ["Pt", "1d", 0.5, 0.5, 0.5], ["Pt", "2h", 0.5, 0.5, 0.2519], ["Pt", "4i", 0, 0.5, 0.1251], ["Pt", "4i", 0, 0.5, 0.3784], ["Ga", "1b", 0, 0, 0.5]], "relaxed_in": "r²SCAN", "before_relaxation": {"source": "a calculated one from the Alexandria database", "space_group": "P4/mmm", "cell": {"a": 3.954, "c": 15.869}, "sites": [["Pd", "1a", 0, 0, 0], ["Pd", "2g", 0, 0, 0.2511], ["Pt", "1c", 0.5, 0.5, 0], ["Pt", "1d", 0.5, 0.5, 0.5], ["Pt", "2h", 0.5, 0.5, 0.2519], ["Pt", "4i", 0, 0.5, 0.1254], ["Pt", "4i", 0, 0.5, 0.3782], ["Ga", "1b", 0, 0, 0.5]]}}, "notes_on_the_results": {"notes": ["The relaxed crystal is itself among the listed phases, one from Alexandria.", "The magnetic order is undecided, since the lowest states are too close to rank with confidence. DFT often gives a metal weak moments that the real one lacks, so this one's may not be real.", "The moments vanish in a run with spin–orbit coupling, so the magnetic order that is given may exist only without it."]}, "run_times": {"relaxation_and_ground_state": ["The learned potential PET-MAD, first guess at the structure, which DFT may not use (16 atoms): 8 s on 4 vCPUs (AMD EPYC).", "r²SCAN single point, 4 runs (16 atoms): from 13 s (243 k-points, light settings) to 35 s (196 k-points, spin-polarised, light settings) on 4 vCPUs (Intel Xeon), summing to 95 s.", "r²SCAN single point, 65 runs: from 11 s (16 atoms, 243 k-points, spin-polarised, light settings) to 2.9 min (32 atoms, 100 k-points, spin-polarised, light settings) on 16 vCPUs, summing to 46 min.", "r²SCAN relaxation, 3 runs (16 atoms, spin-polarised, 4 steps): from 20 s (196 k-points) to 1.9 min (864 k-points) on 16 vCPUs (Intel Xeon), summing to 3.0 min.", "r²SCAN single point with band energies (32 atoms, 576 k-points, bands at 77 k-points, spin-polarised): 3.0 min on 16 vCPUs (Intel Xeon).", "r²SCAN single point with density of states (32 atoms, 64 k-points, 512-point k-mesh for the density of states, spin-polarised): 91 s on 16 vCPUs (Intel Xeon).", "r²SCAN+SOC single point with density of states, 2 runs (32 atoms, 64 k-points, 512-point k-mesh for the density of states): 6.3 to 6.8 min each on 16 vCPUs (Intel Xeon).", "Together these used 18 vCPU-hours."]}}